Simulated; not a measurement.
{"formula": "LaMgPt4", "space_group": "F-43m", "property": "phonon-limited electrical resistivity", "method": {"name": "Harmonic phonons and their coupling to the electrons by linear response in PBEsol, with spin–orbit coupling, and then the Boltzmann equation, whose result our own script scales to the converged plasma energy", "program": "dft", "known_error": "In our tests on 16 heavy metals it gave 0.6 to 1.3 times the measured resistivities, and typically 0.85 times."}, "notes": ["The mesh of phonons stands for a supercell 13 Å wide. The electrons' smearing of 0.4 eV, with which the phonons were calculated, can hide a weak charge-density wave. For the sums over the Fermi surface, the phonons and their coupling were interpolated onto a much denser mesh.", "The wire is a square one along an edge of the cubic cell, whose walls scatter every electron diffusely. Wires in other directions may differ: in our two tests on cubic metals, they gave up to 7% more in NiAl, and about twice as much in ReO₃.", "In our tests on 19 superconductors, which were without spin–orbit coupling, λ in PBEsol missed the value inferred from experiment by a factor of 1.4 on average.", "It's in PBEsol since we don't run r²SCAN's linear response with spin–orbit coupling."], "caution": "Some of these results are doubtful; see the notes after them.", "values": {"resistivity_300K_microohm_cm": 47, "resistivity_rise_300K_percent_per_K": 0.34, "resistivity_77K_microohm_cm": 10, "resistivity_of_8nm_wire_along_best_of_three_axes_300K_microohm_cm": 69, "current_weighted_mean_free_path_300K_nm": 3.5, "drude_lifetime_300K_fs": 7.4, "electronic_thermal_conductivity_by_wiedemann_franz_300K_W_per_m_K": 15, "plasma_energy_eV": 3.7, "root_mean_square_fermi_speed_1e6_m_per_s": 0.42, "states_of_both_spins_at_fermi_level_per_eV_per_atom": 0.56, "electron_phonon_coupling_lambda": 0.53, "transport_electron_phonon_coupling": 0.55, "phonon_energy_below_which_half_of_the_transport_coupling_lies_meV": 7.6, "phonon_energy_below_which_half_of_the_resistivity_at_77K_lies_meV": 7.0}, "structure": {"cell": {"a": 7.652}, "sites": [["La", "4a", 0, 0, 0], ["Mg", "4c", 0.25, 0.25, 0.25], ["Pt", "16e", 0.624, 0.624, 0.624]], "relaxed_in": "r²SCAN", "starting_structure": "a calculated one from the Alexandria database"}, "ground_state": {"method": "r²SCAN", "program": "dft", "energy_above_hull_meV_per_atom": 22, "magnetic_order": "none"}, "notes_on_the_results": {"notes": ["The values aren't for the structure given, but for the one to which it relaxes again in PBEsol without spin–orbit coupling, where its volume is 2.0% smaller.", "In μΩ cm, the resistivity is 1207 times the transport coupling, λ_tr, over the square of the plasma energy in eV, times 0.99 for how fully 300 K excites the phonons, and times 1.01 for the rest: the current favours the states that scatter least, and the bands change within kT of the Fermi level. The rise with temperature and the value at 77 K are by Ziman's formula, which at 77 K lay 10 to 80% above the full Boltzmann equation in our tests.", "The mean free path isn't scaled to the converged plasma energy, and its convergence with the mesh for the Fermi surface wasn't checked. With an eighth of the points on the mesh for the Fermi surface, the resistivity comes out 2% lower, and the wire's differs by 2%. The full mesh's density of states is within 3% of the converged one. The phonons' own mesh wasn't refined. At q = (0.5, 0.5, 0.5) in the reciprocal axes of the cell that is given, where a distortion would double the primitive cell, the phonons are merely interpolated, so an instability there could be missed.", "The remaining notes are on the crystal's structure and ground state.", "Spin–orbit coupling takes the ground state's density of states at the Fermi level from 0.40 to 0.56 per eV per atom. So large a change may come from a sharp peak, and is then unreliable."]}, "run_times": {"this_property": ["PBEsol single point, 2 runs (6 atoms): 6 s (9×9×9 k-mesh) and 11 s (5×5×5 k-mesh) on 4 vCPUs (Intel Xeon).", "PBEsol relaxation (6 atoms, 7×7×7 k-mesh, 5 steps): 13 s on 4 vCPUs (Intel Xeon).", "PBEsol+SOC DFPT electron–phonon coupling with its ground state, Boltzmann resistivity and Eliashberg equations (6 atoms, 432 k-points, 16-point q-mesh, 8,192-point fine k- and q-mesh): 36 min on 60 vCPUs (Intel Xeon).", "Together these used 36 vCPU-hours."]}}